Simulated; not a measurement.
{"formula": "Ca4RhAu", "space_group": "P4/mmm", "property": "Bader charges", "method": {"name": "r²SCAN, with Bader's analysis of the density", "program": "our DFT code", "known_error": "In our tests on over 100 crystals, our DFT code's and VASP's mean charges of an element differed by 0.01 e in the median, and by about 0.3 e at most, in perchlorates, where our DFT code's match a calculation with all the electrons."}, "notes": ["A Bader charge is not an oxidation state: in a salt it's usually smaller, and in an alloy it also counts how the atoms share the space.", "Our own script averages the atoms' charges, and gives any maximum of the density on a bond between two like atoms of a non-metal or metalloid to those atoms.", "Electrons between the atoms, as in an electride, count as an atom's unless the density has a maximum there.", "The values leave out spin–orbit coupling."], "values": {"mean_charges_e": {"Ca": 1.24, "Rh": -2.69, "Au": -2.26}, "mean_basin_volumes_Å3": {"Ca": 17.2, "Rh": 51.3, "Au": 52.5}}, "structure": {"cell": {"a": 4.943, "c": 7.069}, "sites": [["Ca", "4i", 0, 0.5, 0.2369], ["Rh", "1a", 0, 0, 0], ["Au", "1d", 0.5, 0.5, 0.5]], "relaxed_in": "r²SCAN", "starting_structure": "a calculated one from the Alexandria database"}, "ground_state": {"method": "r²SCAN", "program": "our DFT code", "energy_above_hull_meV_per_atom": 67, "magnetic_order": "none"}, "notes_on_the_results": {"notes": ["The remaining notes are on the crystal's structure and ground state.", "The crystal lies 67 meV per atom above another structure of this formula, one from Alexandria in space group C2/c."]}, "run_times": {"this_property": ["Our DFT code, r²SCAN single point with Bader charges (6 atoms, 490 k-points): 16 s on 4 vCPUs (Intel Xeon)."]}}